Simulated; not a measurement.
{"material": "amorphous Fe₇₄Zr₁₇C₉", "nominal_atomic_percent": {"C": 9.0, "Fe": 74.0, "Zr": 17.0}, "how_its_cells_were_made": "The learned potential PET-OMat-S 1.0 cooled 4 melts of about 100 atoms (starting temperature 2900 to 3300 K) at 81 to 90 K/ps, with its pressure corrected to DFT's, to 45% of their starting temperature, and then to 300 K in a few ps. VASP, in r²SCAN at one k-point, with collinear spin from a ferromagnetic start, then relaxed each glass's atoms and volume at 0 K. So fast a quench leaves more disorder than a real glass has, and the composition may really crystallise or unmix.", "cell": "Number 3 of 4. One cell's values scatter about the glass's.", "atoms_in_the_cell": {"C": 9, "Fe": 74, "Zr": 17}, "structure": {"method": "A learned potential's quench, relaxed in r²SCAN by VASP.", "cubic_cell_side_angstrom": 10.992, "positions_angstrom": {"C": [[2.77, 8.94, 7.71], [8.4, 5.06, 1.34], [7.63, 6.71, 5.69], [4.29, 4.46, 10.27], [2.57, 0.84, 4.38], [5.85, 8.23, 1.75], [3.97, 9.57, 10.5], [5.92, 9.3, 6.5], [0.18, 1.88, 2.62]], "Fe": [[0.8, 8.68, 7.35], [10.92, 0.72, 0.86], [3.51, 6.78, 3.75], [0.92, 9.46, 1.2], [3.86, 10.6, 3.97], [6.67, 1.69, 0.68], [5.02, 4.61, 3.99], [9.61, 2.2, 4.29], [8.67, 0.64, 10.92], [0.06, 2.63, 10.24], [6.85, 9.92, 1.28], [7.49, 4.75, 8.42], [1.69, 2.51, 1.38], [1.79, 7.17, 1.87], [5.16, 2.48, 9.97], [5.0, 4.64, 8.37], [1.72, 8.88, 3.63], [9.69, 10.34, 6.11], [2.59, 1.81, 6.12], [3.92, 2.25, 3.82], [5.95, 0.53, 3.08], [8.39, 9.25, 3.36], [2.68, 3.22, 9.84], [10.67, 9.3, 9.95], [5.92, 9.11, 3.62], [2.77, 3.99, 7.36], [4.72, 3.27, 6.01], [8.52, 7.39, 9.66], [9.36, 8.71, 7.9], [10.49, 8.04, 2.71], [6.98, 2.7, 4.62], [5.27, 10.97, 10.83], [4.19, 5.79, 6.02], [2.9, 4.76, 2.62], [8.69, 3.53, 6.21], [6.72, 4.92, 5.98], [9.87, 3.12, 8.12], [7.45, 4.91, 3.09], [1.17, 2.05, 4.27], [10.64, 7.42, 0.36], [1.29, 2.15, 8.17], [8.86, 6.86, 4.2], [8.26, 1.35, 6.84], [6.79, 0.79, 9.0], [8.21, 0.65, 2.29], [2.08, 10.81, 7.7], [3.67, 5.98, 0.53], [1.65, 6.18, 7.08], [0.08, 6.9, 9.02], [3.95, 1.77, 8.06], [4.0, 3.46, 0.99], [4.15, 1.18, 1.59], [9.38, 9.61, 1.01], [2.87, 5.53, 9.31], [10.86, 1.46, 6.26], [10.57, 8.44, 5.15], [0.54, 3.9, 3.1], [0.41, 3.84, 6.11], [2.59, 4.19, 4.92], [7.67, 9.59, 9.84], [5.3, 6.42, 2.23], [5.89, 3.01, 2.45], [9.54, 4.6, 4.33], [6.1, 6.83, 4.47], [7.75, 8.68, 5.55], [0.69, 4.54, 8.65], [1.41, 10.54, 5.39], [7.47, 10.17, 7.38], [6.49, 2.77, 7.57], [7.94, 0.28, 4.67], [1.96, 0.39, 2.51], [8.08, 2.64, 9.69], [3.72, 7.14, 7.93], [10.06, 5.65, 2.19]], "Zr": [[7.94, 7.27, 1.53], [6.47, 7.31, 7.55], [5.49, 7.81, 10.55], [9.29, 2.98, 1.64], [4.69, 9.94, 8.4], [10.07, 0.4, 8.7], [2.42, 0.47, 10.44], [3.84, 8.62, 5.7], [5.49, 0.53, 5.85], [1.13, 5.01, 0.45], [9.42, 5.05, 10.26], [0.86, 6.27, 4.4], [9.53, 6.12, 6.9], [6.49, 4.64, 0.2], [10.55, 10.75, 3.43], [2.28, 8.26, 9.92], [3.78, 9.23, 1.72]]}}, "density": {"method": "The volume that VASP's r²SCAN gave after the learned potential's quench.", "known_error": "Against 31 measured amorphous metals it was 3% high on average, and its root-mean-square error in a change was 9%.", "g_per_cm3": 7.24}}